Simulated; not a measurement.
{"formula": "Pb6(BAs4O16)(AsO4)", "space_group": "P-4", "property": "refractive index and optical absorption", "method": {"name": "r²SCAN by independent particles, moved to HSE06's gap, without excitons, local fields, phonons or spin–orbit coupling", "program": "dft", "known_error": "In our tests on 54 crystals with direct gaps over 1.2 eV, it missed the refractive index measured below the gap by 3% on average, while Abbe numbers were about a quarter too high, and absorption near the edge was often only half the measured."}, "notes": ["If p, d or f levels of Pb form a band edge, spin–orbit coupling mixes them, which can brighten a weak or forbidden transition, though not one that parity forbids, and can shrink the spread between polarisations.", "The onsets share the error of HSE06's gap. In our tests on 56 compounds of Tl, Pb or Bi, HSE06 without spin–orbit coupling missed the measured gap by 0.5 eV on average, and was usually too wide.", "The remaining notes are on the crystal's structure and ground state.", "The gap in r²SCAN is typically 20 to 30% too narrow, by our tests.", "With spin–orbit coupling a gap in r²SCAN is usually too narrow, so it needn't be nearer the real one than the gap without."], "caution": "Some of these results are doubtful; see the notes after them.", "structure": {"cell": {"a": 7.226, "c": 9.739}, "sites": [["Pb", "2g", 0, 0.5, 0.5313], ["Pb", "4h", 0.3353, 0.277, 0.8242], ["B", "1a", 0, 0, 0], ["As", "1d", 0.5, 0.5, 0.5], ["As", "4h", 0.226, 0.1975, 0.1979], ["O", "4h", 0.1397, 0.3572, 0.303], ["O", "4h", -0.005, 0.7186, 0.7276], ["O", "4h", 0.0457, 0.1647, 0.0811], ["O", "4h", 0.4187, 0.6735, 0.3999], ["O", "4h", 0.3998, 0.2931, 0.1051]], "relaxed_in": "r²SCAN", "starting_structure": "a calculated one from the Materials Project"}, "values": {"refractive_index_at_long_wavelengths": 1.94, "electronic_permittivity": 3.75, "refractive_index_at_589_nm": 1.98, "refractive_index_at_589_nm_by_polarisation": {"across c": 1.98, "along c": 1.99}, "birefringence_at_long_wavelengths": 0.006, "birefringence_at_589_nm": 0.007, "abbe_number": 29, "onset_of_direct_absorption_at_1_per_μm_eV": 4.59, "onset_above_band_gap_eV": 0.13, "onset_of_direct_absorption_at_10_per_μm_eV": 5.15, "direct_absorption_at_589_nm_per_μm": 0, "efficiency_of_an_ideal_solar_cell_0.5_μm_thick_by_direct_absorption_percent": 0.0}, "ground_state": {"method": "r²SCAN", "program": "dft", "energy_above_hull_meV_per_atom": 0, "magnetic_order": "none"}, "notes_on_the_results": {"notes": ["Every transition is moved up by 0.81 eV, which makes the least direct gap 4.54 eV, as in HSE06. The band gap in HSE06 is 4.46 eV, and without phonons nothing is absorbed between the two.", "The transition across r²SCAN's least direct gap, at M, is weak: its Kane energy 2|p|²/m is 0.39 eV, as a mean over polarisations (0.58 across c and 0.00 along c). That is summed over the 2 transitions within about 0.03 eV of the lowest. The first transition at that point whose mean Kane energy is 1 eV or more lies 0.59 eV higher.", "Some polarisation reaches 1 per μm at 4.57 eV, and at 4.79 eV all of them do, a spread of 0.23 eV. By axis, it is first reached at 4.57 eV across c and 4.79 eV along c.", "Up to 12 eV, the mean ε₂, smoothed by 0.1 eV, has a peak of 5.1 at 7.1 eV.", "Spin–orbit coupling, which is left out, narrows the least direct gap by 0.26 eV, and may move the onsets by as much.", "The remaining notes are on the crystal's structure and ground state.", "The crystal's relaxation moved far from the starting structure.", "The ground state's band edges weren't searched for again with spin–orbit coupling, so its gap with that may be too wide."]}, "run_times": {"this_property": ["HSE06 single point with band energies (32 atoms, 18 k-points, bands at 6 k-points): 95 s on 16 vCPUs (AMD EPYC).", "r²SCAN single point with independent-particle optics (32 atoms, 36 k-points, 18-point k-mesh for the optics, 246 bands, k·p interpolation between the k-points): 2.2 min on 4 vCPUs (AMD EPYC).", "r²SCAN single point with independent-particle optics (32 atoms, 36 k-points, 1 k-point for the optics, 58 empty bands): 66 s on 4 vCPUs (AMD EPYC).", "Together these used 38 vCPU-minutes."]}}